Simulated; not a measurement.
{"formula": "C6H18MnN4Se3Sn", "space_group": "P-1", "property": "orbital make-up of the electronic states", "method": {"name": "r²SCAN+rVV10, with Löwdin's projections of the states", "program": "our DFT code", "known_error": "In our tests on 61 crystals, our DFT code and VASP agreed within 0.05 eV on a centre and 1 point on a share nine times in ten, but another choice of orbitals often changes a share by 10 to 60% of itself, and typically moves a centre by 0.1 eV, or by 0.3 for an early metal's d and 0.7 for a metal's p."}, "notes": ["Our DFT code projects the states on free atoms' orbitals, made orthogonal by Löwdin's method, and our own script averages over energy, so counts and shares are approximate.", "A shell's centre is the mean energy of the middle 80% of its filled states, over all its element's atoms, and its marks are the means around their 10% and 90% points. Its count includes its share of the bonds, so a formally empty shell has one too.", "What a shell has below the lowest energy that is counted, as in the 2s bands of N, O and F, is left out, so its count can be short.", "Energies are from the valence-band top, and states are counted down to −12 eV, or −17 for Sn 5s. A shell may have gaps between its marks, so its centre is a mean and needn't be a level. Weight in a distant band can pull a mark far out, and the centre too.", "The shares of the highest filled and the lowest empty state are means over any states that are degenerate with them. Those within 0.3 eV can differ, since a flatter band nearby can outweigh that state.", "The rest of the states lies in shells that aren't named, such as most elements' outer s, or in no orbital, as between the atoms. Most metals' empty p shells aren't projected on, so their neighbours' counts and shares take in part of that weight.", "These states are calculated without spin–orbit coupling, which would split Se 4p and Sn 5p.", "The remaining notes are on the crystal's structure and ground state.", "Without a U, the gap in r²SCAN+rVV10 of a compound with moments on an open d shell can be several times too narrow.", "r²SCAN+rVV10 can choose the wrong magnetic order, or give one to a crystal that really has none."], "values": {"filled_shells": {"N 2p": {"electrons_per_atom": 3.8, "centre_eV": -6.16, "lower_mark_eV": -9.3, "upper_mark_eV": -2.3}, "H 1s": {"electrons_per_atom": 0.6, "centre_eV": -6.64, "lower_mark_eV": -9.9, "upper_mark_eV": -3.7}, "Mn 3d": {"electrons_per_atom": 5.2, "centre_eV": -2.25, "lower_mark_eV": -4.0, "upper_mark_eV": -0.3}, "Sn 5s": {"electrons_per_atom": 1.3, "centre_eV": -8.31, "lower_mark_eV": -13.7, "upper_mark_eV": -6.4}, "Sn 5p": {"electrons_per_atom": 1.6, "centre_eV": -3.38, "lower_mark_eV": -4.3, "upper_mark_eV": -2.1}, "C 2p": {"electrons_per_atom": 2.8, "centre_eV": -6.63, "lower_mark_eV": -9.4, "upper_mark_eV": -4.2}, "Se 4p": {"electrons_per_atom": 4.7, "centre_eV": -2.1, "lower_mark_eV": -4.7, "upper_mark_eV": -0.9}}, "shares_within_0.3_eV_of_the_valence_band_top_percent": {"Mn 3d": 41, "Se 4p": 28, "N 2p": 21, "H 1s": 2, "C 2p": 2, "Sn 5p": 1, "the rest": 5}, "shares_within_0.3_eV_of_the_conduction_band_bottom_percent": {"Se 4p": 50, "Sn 5s": 31, "Sn 5p": 4, "H 1s": 3, "Mn 3d": 2, "N 2p": 1, "C 2p": 1, "the rest": 8}, "shares_of_the_highest_filled_state_percent": {"Mn 3d": 40, "Se 4p": 28, "N 2p": 22, "H 1s": 3, "C 2p": 2, "Sn 5p": 1, "the rest": 5}, "shares_of_the_lowest_empty_state_percent": {"Se 4p": 51, "Sn 5s": 31, "Sn 5p": 5, "H 1s": 3, "Mn 3d": 2, "N 2p": 1, "C 2p": 1, "the rest": 7}}, "structure": {"cell": {"a": 7.692, "b": 8.119, "c": 12.379, "alpha": 96.93, "beta": 105.54, "gamma": 107.49}, "sites": [["N", "2i", 0.0369, 0.1814, 0.2324], ["N", "2i", 0.2268, 0.8294, 0.643], ["N", "2i", 0.3333, 0.642, 0.8125], ["N", "2i", 0.3437, 0.1568, 0.795], ["H", "2i", 0.0206, 0.2481, 0.5054], ["H", "2i", 0.0249, 0.9518, 0.5899], ["H", "2i", 0.0665, 0.0666, 0.2277], ["H", "2i", 0.108, 0.2539, 0.1854], ["H", "2i", 0.1116, 0.4125, 0.3546], ["H", "2i", 0.1196, 0.554, 0.5923], ["H", "2i", 0.2107, 0.5339, 0.7957], ["H", "2i", 0.2531, 0.2815, 0.3984], ["H", "2i", 0.2302, 0.1989, 0.7941], ["H", "2i", 0.2557, 0.1908, 0.6264], ["H", "2i", 0.3013, 0.6569, 0.5349], ["H", "2i", 0.3519, 0.9724, 0.5333], ["H", "2i", 0.418, 0.5064, 0.6876], ["H", "2i", 0.4316, 0.6296, 0.8818], ["H", "2i", 0.4606, 0.2462, 0.8577], ["H", "2i", 0.4572, 0.2632, 0.2644], ["H", "2i", 0.5075, 0.2575, 0.6877], ["H", "2i", 0.5133, 0.9691, 0.6645], ["Mn", "2i", 0.2844, 0.896, 0.8439], ["Sn", "2i", 0.0999, 0.7088, 0.0974], ["C", "2i", 0.0283, 0.8177, 0.5859], ["C", "2i", 0.1068, 0.2762, 0.3532], ["C", "2i", 0.2569, 0.6619, 0.6122], ["C", "2i", 0.3712, 0.1567, 0.6809], ["C", "2i", 0.3723, 0.9789, 0.6254], ["C", "2i", 0.4013, 0.6335, 0.7121], ["Se", "2i", 0.0814, 0.7542, 0.2939], ["Se", "2i", 0.2349, 0.4567, 0.0574], ["Se", "2i", 0.2905, 0.9867, 0.0537]], "relaxed_in": "r²SCAN+rVV10", "starting_structure": "a measured one from the Crystallography Open Database"}, "ground_state": {"method": "r²SCAN+rVV10", "program": "our DFT code", "energy_above_hull_meV_per_atom": 74, "magnetic_order": "antiferromagnetic"}, "run_times": {"this_property": ["Our DFT code, r²SCAN+rVV10 single point with density of states (66 atoms, 48 k-points, 320-point k-mesh for the density of states, spin-polarised): 15 min on 16 vCPUs (AMD EPYC)."]}}